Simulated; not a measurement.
{"film": "amorphous Ga–Zn oxide (Ga:Zn = 1:2)", "defect": "one F in place of an O", "series": "F atoms in place of O in amorphous Ga–Zn oxide (Ga:Zn = 1:2), from site to site", "method": "Plane-wave PAW DFT in our DFT code, at the one k-point (¼, ¼, ¼) and at the film's own fixed lattice. r²SCAN found the structures, with the middle of a smooth cutoff at 330 eV in the searches and then at 540 eV. HSE06, DD-PBE0 and HISS are single points at those structures, at 510 eV. DD-PBE0 has 1/ε∞ = 0.302 of exact exchange, by the film's calculated ε∞, and HISS is a double range-separated hybrid. An even number of electrons was relaxed without spin, and then tested for a lower magnetic state in r²SCAN, but not in the hybrids. \"HSE06, relaxed\" is no single point, but has each structure converged again in HSE06. At each charge DFT relaxed starting structures about the site. Where a first round of those gave a form of the wanted sort, with an even number of electrons, a learned potential proposed more. The lowest form of that sort was taken, which needn't be the lowest in the cell. Where hops were searched, it then settled, step by step, into any lower minimum that it reaches with its charge kept, either over less than 0.2 eV or, if that minimum is no hop away, by a way no higher than its lowest hop. The film wasn't annealed about it. At +1 it's the ion F⁻ at the chosen O's site, or within 2.5 Å of it. At −1, r²SCAN searched for a form that traps two further electrons on metals, of which one lies within 4.2 Å of that site or of the ion. Where there is none, or the level (+1/−1) lies over the conduction edge, it's a shallow donor as far as this search shows, and any such trap is at most metastable. Its starts had the ion at or beside its site, so that form and level are for an ion that has had no time to diffuse away. Parting into a neutral vacancy and a distant ion is often lower, and is estimated apart, where both were calculated. That adds the vacancy's formation energy to that of the added ion that is its cell's lowest in r²SCAN, with no interaction or barrier. Charge 0 wasn't searched, since all three traps of one electron that we tested gave it to the band in a larger cell. A formation energy has the Fermi level at the same method's conduction edge, counts F from ½F₂ and O from ½O₂ at rest, and has Kumagai and Oba's correction for a charge's images. A level (q/q′) is the Fermi level at which those charges' lowest forms tie. Unless they say otherwise, levels are counted from the same method's conduction edge in the perfect cell, with its atoms at rest, so a positive one is in the band. The valence edge is that cell's highest filled level, and a level under it means that the holes would rather be in the band. Two charges' forms may lie at different places, and what is calculated from both then includes the energy of that move. The edges are from a 2×2×2 mesh through Γ. Electrons that spread over more than a quarter of the atoms are the band's, and give no value. Atoms' charges and spins, lengths and harmonic wavenumbers are r²SCAN's, the last with all but the defect's own atoms held. A free energy adds the ideal gases, those atoms' modes and an O₂'s spin states, less the chosen O's three modes for each O of the film that those atoms include or replace, and no other change in the film's vibrations or edges. To see whether the glass itself had relaxed, each of r²SCAN's forms was undone and relaxed, which can miss a gain. A form one hop away wasn't, and may include one. It's the end of a hop that was recorded, and others may end lower. In, Ga and Zn count as bonded to O, F or N within 2.65, 2.35 and 2.5 Å, and to Cl within 0.35 more. Two anions are bonded within 2.1 Å, or 2.3 with Cl. A metal's count of O leaves out an added O₂. Its bond to O is broken or made if it passes that length by 0.15 Å on both sides. Coordinates are in Å from the middle of the defect's anions, or from the O that has most of a lone hole, as are a form's distances to the chosen site and to other forms. The film's change leaves out any atom that is added or taken out, with its bonds.", "film's_making": "The film is modelled by 7 cubic, periodic and stoichiometric cells of 156 atoms, with no surface and no hydrogen of their own. A learned potential cooled each from a melt, at 30 K/ps from 1,900 to 700 K, at no pressure. Most compositions were cooled more slowly, but those like this one then tend to crystallise. 1 more of this film's cells was dropped for beginning to crystallise. r²SCAN relaxed the cells to zero pressure, though a cube keeps a shear stress of about 1 GPa, and aged them: it put a vacancy (neutral, and +2) or a proton at each O, or a hydride beside each metal atom, relaxed, undid that and relaxed again, and kept any form that was over 0.04 eV lower with no O–O or metal–metal bond. A wider search can still find lower ones. A sputtered or ALD film isn't made so, and its structure may differ.", "known_errors": "At 30 sites of ten such defects in three compositions, r²SCAN's search was repeated with up to twice the starts and other random shakes. Of their 55 forms, 51 kept their energy within 0.05 eV. The other four differed by 0.3 to 0.5 eV (20 to 35% of r²SCAN's mean gap), two each way, so a search can miss a lower form. The two that fell were among the five traps beside F or Cl, so the level (+1/−1) may well be too high, there by 0.15 eV. In cells four times as large, relaxed again in r²SCAN at the lower cutoff and with no new search, 55 formation energies moved by 0.13 eV, and 39 levels by 0.12 (root mean squares; both about 9% of that gap). Those of charged added O, of two holes and of two trapped electrons moved by up to 0.5. At the same structures, 16 r²SCAN levels differed in VASP by 0.04 eV, and 47 formation energies by 0.08 (root mean squares; 3 and 6% of that gap). From each method's conduction edge, 27 two-electron levels of added O, and of N, F or Cl in an O's place, lay on average 0.60 eV higher in r²SCAN than in the RPA with G₀W₀'s edge, and 0.42 higher in HSE06 (20 and 14% of G₀W₀'s gap). DD-PBE0's and HISS's differed from the RPA's by 2 and 4% of it (root mean squares).", "lab_check": "No energy or level of this defect in an amorphous film was compared with a measurement, so those and their trends with composition are unchecked. In crystals, the enthalpies of making ZnF₂ and GaF₃ from their metals' oxides and F₂, with O₂ given off, were compared with measured ones, at 298 K and with r²SCAN's harmonic modes. HSE06's were 2.5% off (0.05 eV for each F; a root mean square), within our bar of 0.2 eV, r²SCAN's and DD-PBE0's 3%, and HISS's 6%. In crystalline In₂O₃ and ZnO, r²SCAN's search found no form that traps further electrons. That agrees with measured films of In₂O₃ and (Mg,Zn)O, in which F is a shallow donor, though most of their F gives no carrier. HSE06's gap of amorphous InGaZnO₄ is 21% under measured ones, and DD-PBE0's and HISS's are 8 to 9% over.", "cell": {"atoms": "Ga24 Zn48 O84", "side_Å": 12.54, "film's_density_g/cm³": 5.14}, "site": "cell 6, site 126 (GaZn3), an O that was chosen at random, apart from its cell's others", "that_O_in_the_perfect_film": {"its_metals_(and_how_many_O_each_has)": "Ga at 1.85 Å (4 O), Zn at 1.97 Å (4 O), Zn at 2.02 Å (4 O), Zn at 2.12 Å (5 O)", "Bader_charge_e": -1.29, "electron's_potential_energy_over_the_mean_at_O_eV": 0.36, "atoms_within_3.5_Å_of_it_xyz": "O 0.00 0.00 0.00; Ga 1.50 0.69 -0.82; Zn 0.71 -1.84 0.04; Zn -1.69 0.65 -0.88; Zn -0.57 0.94 1.81; O 2.51 -0.71 -0.01; O -0.61 1.99 -1.84; O -2.30 1.42 0.78; O 1.04 0.22 2.65; O -2.28 -1.12 -1.35; O 1.76 0.27 -2.63; O 2.20 2.32 -0.35; O 1.05 -2.66 -1.71; Zn 2.80 -0.19 1.86; O 0.76 -3.06 1.52"}, "cell's_gap_eV": {"r²SCAN": 1.54, "HSE06": 2.76, "DD-PBE0": 3.98, "HISS": 3.66, "HSE06, relaxed": 2.77}, "calculated_static_permittivity_in_the_correction": 10.6, "charges": [{"charge": "+1", "starting_structures": "25", "it_is": "a fluoride ion", "its_anions": [{"atom": "F", "its_metals_(and_how_many_O_each_has)": "Ga at 1.92 Å (3 O), Zn at 2.20 Å (3 O), Zn at 2.21 Å (3 O)", "Bader_charge_e": -0.79}], "from_the_chosen_site_Å": 0.23, "film's_change": {"furthest_move": "Zn by 0.55 Å", "move_over_0.5_Å": "1 Zn", "bonds_made": "1 Zn–O"}, "atoms_within_3.5_Å_xyz": "F 0.00 0.00 0.00; Ga 1.66 0.68 -0.69; Zn 0.76 -2.06 0.17; Zn -1.93 0.74 -0.78; O 2.36 -0.81 0.20; Zn -0.75 1.02 2.16; O -0.74 1.99 -1.64; O -2.34 -1.11 -1.09; O -2.33 1.36 1.00; O 0.87 0.19 2.77; O 1.69 0.25 -2.47; O 2.16 2.32 -0.15; O 0.90 -2.66 -1.62; Zn -0.05 1.13 -3.19; Zn 2.70 -0.21 2.07", "its_own_atoms'_wavenumbers_cm⁻¹": [422, 278, 178], "formation_energy_eV": {"r²SCAN": -0.93, "HSE06": -0.64, "DD-PBE0": -0.15, "HISS": -0.26, "HSE06, relaxed": -0.63}, "of_which_the_images'_correction_in_r²SCAN_eV": 0.14, "to_add_for_a_free_energy_eV": {"against": "1 bar of F₂ and 0.2 bar of O₂", "100 °C": -0.07, "250 °C": -0.1, "400 °C": -0.14}}, {"charge": "−1", "starting_structures": "38, of which 25 shared their charge with a band, or had no bond to hold it", "it_is": "a fluoride ion, with two electrons trapped near it", "its_anions": [{"atom": "F", "its_metals_(and_how_many_O_each_has)": "Ga at 2.04 Å (2 O), Zn at 2.06 Å (3 O), Zn at 2.15 Å (3 O)", "Bader_charge_e": -0.8}], "trapped_electrons": {"of_the_highest_filled_level": "Ga with 2 O has 21% (and gains 0.76 e), Zn with 3 O has 16% (and gains 0.36 e)", "closest_of_those_metals": "Ga–Zn at 2.46 Å, against 3.32 in the perfect film"}, "from_the_chosen_site_Å": 0.26, "film's_change": {"furthest_move": "O by 1.87 Å", "move_over_0.5_Å": "5 O and 4 Zn", "bonds_broken": "1 Ga–O and 4 Zn–O", "bonds_made": "6 Zn–O"}, "atoms_within_3.5_Å_xyz": "F 0.00 0.00 0.00; Ga 1.75 0.96 -0.40; Zn 0.84 -1.87 0.22; Zn -1.83 0.90 -0.66; O 2.43 -0.69 0.28; Zn -0.64 1.29 2.28; O -2.37 -0.90 -1.06; O -0.75 2.19 -1.60; O -2.26 1.52 1.10; O 1.87 0.47 -2.27; O 0.92 0.30 2.85; O 0.94 -2.48 -1.57; Zn 0.13 1.30 -3.03", "its_own_atoms'_wavenumbers_cm⁻¹": [386, 280, 156], "trapped_electrons'_Kohn–Sham_level_from_the_conduction_edge_eV": {"r²SCAN": -0.92, "HSE06": -1.73, "DD-PBE0": -2.82, "HISS": -2.35, "HSE06, relaxed": -1.76}, "formation_energy_eV": {"r²SCAN": -0.03, "HSE06": -0.26, "DD-PBE0": -0.74, "HISS": -0.47, "HSE06, relaxed": -0.29}, "of_which_the_images'_correction_in_r²SCAN_eV": 0.15, "to_add_for_a_free_energy_eV": {"against": "1 bar of F₂ and 0.2 bar of O₂"}}], "between_the_charges'_forms_in_r²SCAN_Å": {"+1 and −1": 0.2}, "levels_from_the_conduction_edge_eV": {"(+1/−1)": {"r²SCAN": 0.45, "HSE06": 0.19, "DD-PBE0": -0.3, "HISS": -0.1, "HSE06, relaxed": 0.17}}, "stablest_of_these_charges_at_the_conduction_edge,_before_any_hop": {"r²SCAN": "+1", "HSE06": "+1", "DD-PBE0": "−1", "HISS": "−1", "HSE06, relaxed": "+1"}, "those_methods_agree_on_it": false, "formation_energy_of_this_site's_bare_vacancy,_before_any_settling_elsewhere,_by_charge_eV": {"+2": {"r²SCAN": 3.82, "HSE06": 4.27, "DD-PBE0": 5.43, "HISS": 5.49, "HSE06, relaxed": 4.29}, "0": {"r²SCAN": 3.82, "HSE06": 3.65, "DD-PBE0": 3.76, "HISS": 4.07, "HSE06, relaxed": 3.64}}, "energy_of_filling_it_from_½F₂,_with_electrons_at_the_conduction_edge_eV": {"from charge 0 to +1": {"r²SCAN": -4.75, "HSE06": -4.29, "DD-PBE0": -3.91, "HISS": -4.33, "HSE06, relaxed": -4.27}, "from charge +2 to +1": {"r²SCAN": -4.75, "HSE06": -4.91, "DD-PBE0": -5.58, "HISS": -5.75, "HSE06, relaxed": -4.92}}, "if_it_parts_into_that_vacancy_and_a_distant_ion": {"added_ions_compared_in_this_cell": 2, "formation_energy_of_the_lowest_at_−1_eV": {"r²SCAN": -3.76, "HSE06": -3.83, "DD-PBE0": -4.41, "HISS": -4.45, "HSE06, relaxed": -3.84}, "its_sum_with_the_neutral_vacancy's_eV": {"r²SCAN": 0.06, "HSE06": -0.18, "DD-PBE0": -0.65, "HISS": -0.38, "HSE06, relaxed": -0.2}, "that_sum_over_the_searched_form_at_−1_eV": {"r²SCAN": 0.1, "HSE06": 0.08, "DD-PBE0": 0.09, "HISS": 0.09, "HSE06, relaxed": 0.1}, "level_(+1/−1)_with_that_sum,_from_the_conduction_edge_eV": {"r²SCAN": 0.5, "HSE06": 0.23, "DD-PBE0": -0.25, "HISS": -0.06, "HSE06, relaxed": 0.22}}, "notes": ["In r²SCAN, HSE06 and relaxed HSE06 it's a shallow donor here, unless the ion can leave its site behind, and this form at −1 is at most metastable."], "note_on_the_runs": "A run of rough relaxations has up to four, with the time of all and the steps of the longest.", "run_times": ["rough r²SCAN relaxations of a search, in our DFT code, 29 runs (156 atoms): 115 to 1,692 s each on 4 vCPUs (AMD EPYC, Intel Xeon).", "relaxations with a learned potential, and not DFT (156 atoms): 5 s on one shared H100.", "r²SCAN relaxation and single point, in our DFT code, 3 runs (156 atoms): 315 to 541 s each on 8 vCPUs (Intel Xeon).", "single points in HSE06, DD-PBE0, HISS, with the search for lower states, in our DFT code, 3 runs (156 atoms): 41 to 53 s each on one H100.", "HSE06 relaxation and single point, in our DFT code, 3 runs (156 atoms): 23 to 32 s each on one H100.", "r²SCAN force constants by finite differences, in our DFT code, 3 runs (156 atoms): 153 to 215 s each on 8 vCPUs (AMD EPYC, Intel Xeon).", "the molecule F₂ in each method, with its modes, in our DFT code (2 atoms): 195 s on 8 vCPUs (AMD EPYC).", "the molecule O₂ in each method, in our DFT code (2 atoms): 43 s on one H200.", "single points in r²SCAN, HSE06, DD-PBE0, HISS, with the search for lower states, in our DFT code (156 atoms): 105 s on one H100.", "single points in HSE06, with the search for lower states, in our DFT code (156 atoms): 33 s on one H100."]}